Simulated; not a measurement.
{"formula": "CsTlFe2Cl8", "space_group": "C2/m", "property": "band gap", "method": {"name": "HSE06, without phonons or spin–orbit coupling, but for the values that name the coupling", "program": "dft", "known_error": "In our tests on 44 magnetic insulators of 3d metals, HSE06 missed the measured gap, mostly an edge of absorption, by 0.7 eV on average, and was usually too wide."}, "notes": ["Whether the gap is direct is judged in the zone of the magnetic cell, which is twice as large as the crystal's primitive cell and folds its bands.", "Excitations within a partly filled d shell can absorb light far below this gap.", "That is with the moments along c, and is only an estimate, since a magnet's band edges may be other states in the two methods.", "The remaining notes are on the crystal's structure and ground state.", "r²SCAN+U+rVV10 can choose the wrong magnetic order, or give one to a crystal that really has none."], "caution": "The crystal's structure or ground state is in some doubt; see the notes after the results.", "values": {"band_gap_eV": 3.35, "gap_type": "indirect", "least_direct_gap_eV": 3.4, "band_gap_with_spin_orbit_eV": 3.33, "sizes_of_the_largest_moments_within_atomic_spheres_μB": {"Fe": 3.94, "Cl": 0.14}}, "structure": {"cell": {"a": 9.933, "b": 7.133, "c": 10.779, "beta": 93.33}, "sites": [["Cs", "2a", 0, 0, 0], ["Tl", "2c", 0, 0, 0.5], ["Fe", "4i", 0.4481, 0, 0.7368], ["Cl", "4i", 0.3258, 0, 0.5595], ["Cl", "4i", 0.3415, 0, 0.9114], ["Cl", "8j", 0.0813, 0.2514, 0.7395]], "relaxed_in": "r²SCAN+U+rVV10 (U = 2.5 eV on Fe)", "starting_structure": "a calculated one from the Alexandria database"}, "ground_state": {"method": "r²SCAN+U+rVV10", "program": "dft", "energy_above_hull_meV_per_atom": 35, "band_gap_eV": 2.59, "band_gap_with_spin_orbit_eV": 2.57, "magnetic_order": "antiferromagnetic"}, "notes_on_the_results": {"notes": ["The gap with spin–orbit coupling is HSE06's, less the 0.02 eV that the coupling takes from the gap in r²SCAN+U+rVV10 on this structure.", "The remaining notes are on the crystal's structure and ground state.", "The crystal's relaxation moved far from the starting structure."]}, "run_times": {"this_property": ["HSE06 single point with band energies (24 atoms, 12 k-points, bands at 4 k-points, spin-polarised): 88 s on 32 vCPUs (Intel Xeon)."]}}